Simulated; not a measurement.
{"formula": "Rb3Tb3NpS8", "space_group": "R-3m", "property": "electric field gradients and quadrupole couplings", "method": {"name": "r²SCAN+rVV10", "program": "our DFT code", "known_error": "In our tests on 74 crystals, none a known magnet or with a U, 83 quadrupole couplings lay typically 10% from the measured ones, but small ones can be far off, and in four salts with nearly degenerate d orbitals Fe's Mössbauer splittings were mostly 1.6 to 3 times too large."}, "notes": ["The gradients are for atoms at rest. Vzz is the tensor's principal value of largest size. A coupling is the size of eQVzz/h, for the isotope's tabulated quadrupole moment Q (Stone, IAEA, INDC(NDS)-0833, 2021). A site's number counts its element's sites in the structure's order.", "Spin–orbit coupling is left out, which can move the gradients at and beside Np. In our tests it moved some heavy elements' by next to nothing, and Bi's in Bi₂Se₃ by over half.", "The gradients are those of the magnetic state, whose order, uneven filling of the orbitals or slight distortion can give a site a gradient or an asymmetry that the structure's symmetry forbids. Where it makes a site's atoms differ, the largest is given. An NQR line leaves out the hyperfine field of that order, which would split it.", "Any hyperfine field from the 4f moments of Tb is left out.", "The remaining notes are on the crystal's structure and ground state.", "Tb is calculated as trivalent, with its 4f electrons held in the core, so their moment and levels are left out. Its PAW file is pslibrary's, regenerated with an added f projector that was set by agreement with VASP.", "A partly filled 5f shell has several states in r²SCAN, and a calculation can end in one that is up to 0.1 eV per atom above the lowest, with another gap and another ranking of the magnetic orders.", "The ground state's moments on neptunium are the spins alone, without the orbital moments that spin–orbit coupling brings. The real moments on neptunium, and their order, may be quite different, or they may vanish.", "r²SCAN puts the filled 5f levels of neptunium too high and the empty ones too low, so the real gap may be much wider than r²SCAN's.", "The ground state's values with spin–orbit coupling are our DFT code's without it, plus the changes that VASP finds in r²SCAN, since our DFT code can't add it with our PAW files that hold 4f electrons in the core.", "r²SCAN+rVV10 can choose the wrong magnetic order, or give one to a crystal that really has none."], "caution": "The crystal's structure or ground state is in some doubt; see the notes after the results.", "values": {"sites": {"Rb": {"Vzz_1e21_V_per_m2": -6.11, "asymmetry": 0.47, "Vzz_axis": "along c", "isotope": "87Rb", "quadrupole_coupling_size_MHz": 19.7, "highest_NQR_line_MHz": 10.2}, "Tb": {"Vzz_1e21_V_per_m2": null}, "Np": {"Vzz_1e21_V_per_m2": null}, "S1": {"Vzz_1e21_V_per_m2": 0.29, "asymmetry": 0.0, "isotope": "33S", "quadrupole_coupling_size_MHz": 0.478, "highest_NQR_line_MHz": 0.239}, "S2": {"Vzz_1e21_V_per_m2": -0.75, "asymmetry": 0.46, "isotope": "33S", "quadrupole_coupling_size_MHz": 1.25, "highest_NQR_line_MHz": 0.649}}}, "structure": {"cell": {"a": 8.039, "c": 23.197}, "sites": [["Rb", "9d", 0.5, 0, 0.5], ["Tb", "9e", 0.5, 0, 0], ["Np", "3a", 0, 0, 0], ["S", "6c", 0, 0, 0.2692], ["S", "18h", 0.1638, 0.8362, 0.0635]], "relaxed_in": "r²SCAN+rVV10", "starting_structure": "a calculated one from the Alexandria database"}, "ground_state": {"method": "r²SCAN+rVV10", "program": "our DFT code", "energy_above_hull_meV_per_atom": 20, "magnetic_order_without_4f_moments": "antiferromagnetic"}, "notes_on_the_results": {"notes": ["In 10²¹ V/m², Vzz comes out as +5.01 (asymmetry 0.03) at Tb. That isn't given as a value, since the 4f electrons are frozen as a round shell, which leaves out their own gradient.", "In 10²¹ V/m², Vzz comes out as −1.02 (asymmetry 0.10) at Np. That isn't given as a value, since the f shell may be partly filled, and this calculation can't be relied on for which of its orbitals are filled.", "The remaining notes are on the crystal's structure and ground state.", "The spins lie 8.0 Å or more apart and hardly couple, so they would be paramagnetic at all but the lowest temperatures.", "The ground state's band edges weren't searched for again with spin–orbit coupling, so its gap with that may be too wide."]}, "run_times": {"this_property": ["Our DFT code, r²SCAN+rVV10 single point with electric field gradients (30 atoms, 54 k-points, spin-polarised): 5.3 min on 16 vCPUs (Intel Xeon)."]}}